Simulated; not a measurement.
{"material": "amorphous SiO₂/largely crystalline HfO₂ with an oxide layer of 75% Ba and 25% Pb", "family": "dipole layers between amorphous silica and largely crystalline hafnia", "design": {"dopant": "Pb", "codopant": "Ba", "share": 75}, "added_cations_1e14_per_cm2": {"Ba": 5.44, "Pb": 1.81}, "method": "Learned potentials made this structure. NEP89 quenched the two films, and PET-MAD relaxed them, and then, with every mass set to 25 u, melted the middle of the stack at 5000 K, held it at 3200 K for 4.5 ps, cooled it to 1400 K in 9 ps and then to 100 K, and relaxed it. r²SCAN at 500 eV (PAW, Γ point, dipole correction) then relaxed it for up to 12 steps, towards 0.12 eV/Å. Atoms tagged 0 stayed where the potentials put them, and those tagged 2 moved as one body. The undoped stacks' and crystalline oxides' values were calculated beforehand in the DFT code, with the same PAW files. A threshold shift is the vacuum step of a blank, which is the same stack with a layer of HfO₂, less this stack's.", "check_against_measurements": "This method missed its check: for six elements, differences between mean shifts were 0.32 V off, where 0.25 was allowed and predicting no change gives 0.44. That supports a large change's direction, and not its size. The other quantities are unchecked. No measured shift was compared for Ba. No measured shift was compared for Pb.", "limits": "There is no silicon channel, gate metal or fixed charge, and the layer was put at the interface by hand. The potentials have no explicit long-range electrostatics. PET-MAD's energies favour large dipoles more than r²SCAN's do, so it probably exaggerates differences between layers. The slab's free faces can set its gap. The melt's height is fixed by an assumed volume for each oxide, which the added thickness mostly repeats.", "note": "This is one small glass. Its step scatters from glass to glass by 0.6 to 1.2 V, depending on the layer, so only the mean of many is a prediction. A state's shares are as the DFT code divides it among the atoms, and another division would give other shares.", "zero_of_the_shifts": "The blank only adds HfO₂ to HfO₂, which should shift nothing, yet its vacuum step lies 0.26 ± 0.05 V from that of the stack with no layer, for an unknown cause. So the zero of these shifts is unsure by about that much, and those from the blank were mostly more negative than the measured ones.", "threshold_shift_of_all_cells_V": {"mean": -1.368, "standard_error": 0.085, "cells": 128, "mean_from_the_stack_with_no_layer": -1.103}, "r2SCAN": {"vacuum_step_hafnia_less_silica_eV": 0.197, "slab_gap_eV": 2.89, "highest_filled_state_shares": {"O": 0.94, "Si": 0.0, "Hf": 0.03, "Ba": 0.02, "Pb": 0.01}, "lowest_empty_state_shares": {"O": 0.38, "Si": 0.02, "Hf": 0.01, "Ba": 0.04, "Pb": 0.55}, "threshold_shift_V": -1.487, "largest_force_left_eV_per_angstrom": 0.11, "dopants": {"Ba": {"effective_coordination_number": 5.19, "oxygen_bond_angstrom": 2.692, "share_of_its_oxygens_on_Si": 0.45, "share_of_its_oxygens_on_Hf": 0.55}, "Pb": {"effective_coordination_number": 2.86, "oxygen_bond_angstrom": 2.27, "share_of_its_oxygens_on_Si": 0.17, "share_of_its_oxygens_on_Hf": 0.83}}, "Si_O_Si_bridges": 45, "oxygens_on_one_Si": 6, "O_O_bonds": 0}, "structure_from_the_learned_potentials": {"cell_angstrom": [10.5, 10.5, 30.0], "elements": "O Si O Si O O O Si Si Si Si O O O O O O O Si O O O O O O O O Si Si O O O Si Si Si Si O O O O O Si O Si Si O O Si O O O Si Si Si O O Si O O O O O O O O O O Si Si O O Si O O O Hf Hf O O O O Hf Hf O O Hf O O O Hf Hf O Hf O O O O O O Hf Hf Hf O Hf Hf O O O O O O O O O Hf Hf Hf O O O O Hf Hf O O O Hf O O Hf O Hf Hf O Hf O O O O Hf O O O O O O O Ba O O O Pb Ba Ba Ba O Pb Ba Ba O", "tags": "0001110010001000011100110010001011000011000011100001111111001111101111101221112211222212211111211122221112111111111222212222221111212121221222221111111111111111", "positions_angstrom": [[5.39, 8.342, 5.889], [2.246, 3.444, 5.973], [2.34, 6.485, 7.957], [3.594, 9.001, 11.019], [9.112, 5.152, 10.736], [6.747, 9.195, 12.707], [1.194, 2.421, 5.256], [0.856, 8.887, 6.472], [8.941, 4.075, 9.533], [4.861, 2.137, 6.588], [2.404, 6.354, 6.328], [0.125, 1.775, 7.581], [0.55, 0.881, 11.956], [1.341, 10.381, 6.034], [5.27, 7.155, 8.205], [6.27, 3.005, 6.6], [5.158, 4.375, 8.448], [3.249, 3.765, 9.94], [1.91, 1.246, 11.2], [5.661, 6.75, 13.155], [3.773, 2.955, 5.681], [7.704, 4.504, 8.483], [9.054, 10.416, 13.465], [5.711, 4.259, 13.904], [3.962, 6.274, 5.959], [1.108, 8.76, 8.069], [2.526, 8.086, 10.192], [6.443, 4.4, 7.452], [5.823, 9.786, 6.503], [7.312, 9.922, 5.914], [8.759, 9.9, 10.942], [1.628, 7.661, 5.733], [4.668, 5.417, 13.54], [7.022, 1.864, 10.603], [0.986, 2.712, 8.561], [5.941, 8.342, 9.06], [6.418, 5.698, 6.46], [5.719, 9.681, 8.132], [3.039, 0.059, 11.081], [1.145, 9.787, 13.933], [4.353, 1.982, 8.139], [0.433, 1.247, 6.077], [5.031, 0.62, 6.029], [8.786, 10.09, 6.467], [0.148, 0.445, 13.5], [5.042, 8.702, 10.344], [3.988, 8.689, 12.579], [1.553, 7.498, 8.971], [9.752, 8.802, 6.204], [9.444, 0.815, 5.615], [1.853, 4.984, 5.638], [2.711, 4.083, 11.429], [0.05, 5.914, 11.125], [5.424, 8.378, 13.392], [0.154, 1.701, 14.53], [2.562, 2.541, 12.045], [7.943, 10.24, 12.331], [5.609, 2.66, 10.458], [0.121, 3.906, 9.208], [8.699, 10.322, 8.082], [7.507, 8.347, 9.388], [3.574, 5.864, 14.617], [8.339, 2.73, 10.23], [0.371, 6.763, 9.765], [1.554, 1.733, 9.709], [2.088, 3.343, 7.572], [1.294, 4.85, 11.421], [8.049, 9.905, 9.481], [4.565, 3.14, 9.267], [6.936, 0.578, 9.668], [7.204, 1.242, 12.115], [5.295, 6.881, 6.603], [8.662, 7.527, 20.903], [7.812, 0.553, 24.74], [7.484, 9.303, 22.927], [4.934, 5.579, 20.617], [5.046, 9.491, 20.578], [0.76, 7.52, 20.931], [10.253, 0.558, 24.69], [4.955, 9.31, 22.731], [2.168, 7.76, 17.172], [2.183, 4.219, 19.311], [1.121, 4.053, 23.216], [2.561, 4.052, 24.742], [5.002, 7.558, 24.689], [8.958, 5.803, 24.316], [8.787, 6.048, 18.816], [7.812, 4.053, 24.744], [2.234, 2.303, 22.928], [10.173, 2.26, 20.629], [9.194, 7.059, 16.96], [9.002, 3.855, 20.22], [4.204, 2.132, 17.111], [6.276, 0.573, 21.108], [2.562, 0.552, 24.742], [6.107, 5.767, 19.017], [9.076, 0.693, 20.168], [0.915, 0.519, 21.175], [7.484, 2.304, 22.929], [3.706, 5.802, 24.317], [3.707, 9.302, 24.316], [6.371, 4.055, 23.217], [1.22, 2.283, 19.232], [7.309, 7.514, 19.312], [9.802, 9.309, 20.423], [2.234, 9.303, 22.928], [8.823, 8.766, 18.707], [5.862, 7.532, 21.025], [9.792, 8.615, 16.01], [3.829, 0.8, 20.678], [0.9, 4.172, 21.091], [6.237, 4.036, 21.115], [3.238, 8.959, 19.89], [3.089, 3.843, 17.578], [5.224, 2.296, 20.611], [1.121, 0.553, 23.216], [8.958, 2.304, 24.318], [10.253, 4.059, 24.686], [10.207, 2.31, 22.732], [0.832, 5.751, 18.95], [7.812, 7.553, 24.741], [1.122, 7.553, 23.214], [8.957, 9.303, 24.316], [2.562, 7.552, 24.74], [10.206, 9.312, 22.73], [10.205, 5.812, 22.731], [1.93, 7.585, 19.099], [6.008, 9.068, 18.903], [7.254, 7.335, 17.042], [9.957, 5.803, 20.535], [2.234, 5.802, 22.927], [2.232, 0.374, 19.626], [6.371, 7.553, 23.216], [3.743, 3.817, 20.522], [6.371, 0.553, 23.215], [0.844, 9.448, 19.042], [7.484, 5.802, 22.93], [10.253, 7.558, 24.687], [3.348, 6.146, 19.498], [3.707, 2.302, 24.318], [4.956, 2.309, 22.733], [5.002, 4.057, 24.689], [5.003, 0.555, 24.688], [4.955, 5.812, 22.732], [3.183, 0.646, 17.879], [5.545, 2.46, 18.683], [10.223, 6.658, 12.47], [1.239, 7.303, 14.421], [3.824, 4.932, 12.192], [3.042, 2.074, 15.384], [5.694, 1.514, 16.003], [1.468, 3.453, 15.142], [7.194, 9.986, 16.646], [4.611, 6.789, 16.804], [1.15, 10.27, 16.435], [5.331, 8.812, 14.906], [7.582, 4.033, 18.451], [8.121, 5.387, 13.582], [4.9, 1.692, 13.697], [9.513, 5.709, 15.593]]}, "structure_after_r2SCAN": {"cell_angstrom": [10.5, 10.5, 30.0], "elements": "O Si O Si O O O Si Si Si Si O O O O O O O Si O O O O O O O O Si Si O O O Si Si Si Si O O O O O Si O Si Si O O Si O O O Si Si Si O O Si O O O O O O O O O O Si Si O O Si O O O Hf Hf O O O O Hf Hf O O Hf O O O Hf Hf O Hf O O O O O O Hf Hf Hf O Hf Hf O O O O O O O O O Hf Hf Hf O O O O Hf Hf O O O Hf O O Hf O Hf Hf O Hf O O O O Hf O O O O O O O Ba O O O Pb Ba Ba Ba O Pb Ba Ba O", "tags": "0001110010001000011100110010001011000011000011100001111111001111101111101221112211222212211111211122221112111111111222212222221111212121221222221111111111111111", "positions_angstrom": [[5.39, 8.342, 5.889], [2.246, 3.444, 5.973], [2.34, 6.485, 7.957], [3.596, 9.004, 11.021], [9.118, 5.161, 10.735], [6.757, 9.194, 12.689], [1.194, 2.421, 5.256], [0.856, 8.887, 6.472], [8.945, 4.08, 9.543], [4.861, 2.137, 6.588], [2.404, 6.354, 6.328], [0.125, 1.775, 7.581], [0.57, 0.863, 11.975], [1.341, 10.381, 6.034], [5.27, 7.155, 8.205], [6.27, 3.005, 6.6], [5.158, 4.375, 8.448], [3.259, 3.776, 9.951], [1.916, 1.243, 11.208], [5.646, 6.769, 13.134], [3.773, 2.955, 5.681], [7.704, 4.504, 8.483], [9.059, 10.443, 13.467], [5.755, 4.289, 13.897], [3.962, 6.274, 5.959], [1.108, 8.76, 8.069], [2.535, 8.085, 10.18], [6.443, 4.4, 7.452], [5.823, 9.786, 6.503], [7.312, 9.922, 5.914], [8.761, 9.909, 10.943], [1.628, 7.661, 5.733], [4.683, 5.428, 13.558], [7.026, 1.866, 10.604], [0.986, 2.712, 8.561], [5.941, 8.342, 9.06], [6.418, 5.698, 6.46], [5.719, 9.681, 8.132], [3.043, 0.06, 11.049], [1.133, 9.752, 13.96], [4.353, 1.982, 8.139], [0.433, 1.247, 6.077], [5.031, 0.62, 6.029], [8.786, 10.09, 6.467], [0.167, 0.435, 13.528], [5.041, 8.702, 10.336], [4.004, 8.724, 12.579], [1.553, 7.498, 8.971], [9.752, 8.802, 6.204], [9.444, 0.815, 5.615], [1.853, 4.984, 5.638], [2.717, 4.08, 11.447], [0.058, 5.914, 11.139], [5.43, 8.393, 13.395], [0.21, 1.693, 14.55], [2.574, 2.535, 12.041], [7.952, 10.247, 12.339], [5.617, 2.664, 10.452], [0.121, 3.906, 9.208], [8.699, 10.322, 8.082], [7.507, 8.356, 9.376], [3.611, 5.86, 14.66], [8.342, 2.734, 10.23], [0.377, 6.758, 9.767], [1.552, 1.741, 9.713], [2.088, 3.343, 7.572], [1.295, 4.841, 11.419], [8.05, 9.913, 9.488], [4.565, 3.142, 9.275], [6.942, 0.591, 9.653], [7.2, 1.239, 12.108], [5.295, 6.881, 6.603], [8.659, 7.507, 20.988], [7.811, 0.536, 24.805], [7.482, 9.286, 22.992], [4.927, 5.558, 20.684], [5.043, 9.474, 20.651], [0.764, 7.512, 20.987], [10.251, 0.541, 24.754], [4.954, 9.292, 22.796], [2.151, 7.753, 17.224], [2.176, 4.205, 19.378], [1.12, 4.036, 23.281], [2.56, 4.035, 24.807], [5.001, 7.541, 24.754], [8.956, 5.786, 24.381], [8.79, 6.043, 18.876], [7.81, 4.036, 24.809], [2.233, 2.286, 22.993], [10.175, 2.237, 20.699], [9.204, 7.122, 17.05], [8.999, 3.85, 20.304], [4.21, 2.126, 17.173], [6.269, 0.556, 21.16], [2.56, 0.535, 24.807], [6.11, 5.753, 19.083], [9.077, 0.672, 20.255], [0.923, 0.501, 21.232], [7.483, 2.288, 22.994], [3.705, 5.786, 24.382], [3.706, 9.285, 24.381], [6.37, 4.038, 23.282], [1.214, 2.263, 19.29], [7.306, 7.497, 19.411], [9.818, 9.297, 20.507], [2.232, 9.286, 22.992], [8.826, 8.74, 18.786], [5.862, 7.512, 21.089], [9.722, 8.711, 16.091], [3.824, 0.782, 20.739], [0.904, 4.158, 21.143], [6.226, 4.02, 21.169], [3.239, 8.947, 19.945], [3.033, 3.812, 17.606], [5.213, 2.274, 20.681], [1.119, 0.536, 23.281], [8.956, 2.287, 24.382], [10.251, 4.042, 24.751], [10.205, 2.293, 22.797], [0.83, 5.744, 19.014], [7.811, 7.536, 24.806], [1.12, 7.536, 23.279], [8.956, 9.286, 24.381], [2.56, 7.535, 24.805], [10.204, 9.295, 22.795], [10.204, 5.795, 22.796], [1.929, 7.578, 19.162], [6.01, 9.041, 18.969], [7.265, 7.318, 17.076], [9.962, 5.79, 20.608], [2.233, 5.785, 22.992], [2.232, 0.355, 19.686], [6.37, 7.536, 23.281], [3.735, 3.803, 20.569], [6.369, 0.536, 23.28], [0.843, 9.436, 19.093], [7.483, 5.785, 22.995], [10.251, 7.541, 24.752], [3.349, 6.13, 19.547], [3.705, 2.285, 24.383], [4.955, 2.292, 22.798], [5.0, 4.04, 24.754], [5.001, 0.538, 24.753], [4.954, 5.795, 22.797], [3.197, 0.639, 17.932], [5.516, 2.483, 18.743], [10.242, 6.665, 12.481], [1.223, 7.276, 14.524], [3.819, 4.928, 12.224], [3.063, 2.055, 15.418], [5.706, 1.531, 16.054], [1.524, 3.468, 15.222], [7.222, 9.992, 16.753], [4.613, 6.819, 16.88], [1.171, 10.29, 16.48], [5.371, 8.816, 14.911], [7.589, 4.039, 18.531], [8.124, 5.534, 13.684], [4.939, 1.715, 13.763], [9.609, 5.829, 15.637]]}, "run_times": ["melt and quench of 2 cells with the learned potential PET-MAD, 64 runs (160 atoms): 2,989 to 5,808 s each on 4 vCPUs (AMD EPYC, Intel Xeon).", "r²SCAN relaxation, 128 runs (160 atoms): 133 to 1,210 s each on 16 vCPUs (AMD EPYC, Intel Xeon).", "HSE06 single point, 4 runs (160 atoms): 426 to 1,100 s each on 16 vCPUs (AMD EPYC, Intel Xeon)."]}